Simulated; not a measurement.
{"formula": "Ta2N3", "space_group": "Pnma", "property": "pair of antisites", "of": {"defect": "N and Ta on each other's sites", "charge": 0}, "method": {"name": "r²SCAN supercell, relaxed in a fixed cell", "program": "dft", "known_error": "It wasn't checked against measurement; in our tests larger cells changed it by up to 0.52 eV, and may change it by more where the two atoms aren't neighbours or leave their sites."}, "notes": ["An element's sites are numbered in the order in which the structure lists them.", "The values leave out spin–orbit coupling."], "structure": {"cell": {"a": 8.19, "b": 2.981, "c": 8.148}, "sites": [["Ta", "4c", 0.021, 0.25, 0.1869], ["Ta", "4c", 0.1938, 0.25, 0.5051], ["N", "4c", 0.121, 0.25, 0.9515], ["N", "4c", 0.2802, 0.25, 0.1998], ["N", "4c", 0.4535, 0.25, 0.8747]], "relaxed_in": "r²SCAN", "starting_structure": "a calculated one from the Materials Cloud three-dimensional crystals database, as copied in the data set Massive Atomic Diversity"}, "values": {"energy_to_exchange_two_nearby_atoms_eV": null}, "ground_state": {"method": "r²SCAN", "program": "dft", "energy_above_hull_meV_per_atom": 55, "magnetic_order": "none"}, "notes_on_the_results": {"notes": ["Its energy isn't settled. The crystal itself has a lower form, into which the defect lets it relax. With both atoms back on their own sites, the supercell of 80 atoms relaxes to 3 meV per atom under the crystal, or 0.21 eV in all. There Ta has moved furthest, by 0.06 Å, and to within 0.1 Å the space group is P2_1/c. In a metal, so small a gain may come from the sampling of k-points. A pair that lies 4.00 eV above the cheapest fails a check. In a supercell of 80 atoms that repeats every 10.1 Å, the calculation gave 8.68 eV for the exchange of N2–Ta1 (2.13 Å). The swap is set against the supercell relaxed without it, which lies 0.21 eV under the undistorted crystal. A lone swap's energy in this crystal may be very different, so nothing here counts as a value. A learned potential (PET-OMat) gave DFT its first guess. N2–Ta1 (2.18 Å), N1–Ta2 (2.17 Å), N3–Ta2 (2.19 Å), N1–Ta1 (2.20 Å), N3–Ta1 (2.15 Å) and N2–Ta2 (2.59 Å) don't count, since on relaxing one of the two atoms goes back to its own site. But the exchange of N2–Ta1 (2.18 Å) then leaves another defect, with an atom of N 1.3 Å from the nearest N site. That takes only about 5.6 eV, on the relaxation's k-points and with no further check, so the crystal may disorder more easily than its swap suggests."]}, "run_times": {"this_property": ["The learned potential PET-OMat, relaxations of a supercell with an antisite pair, 2 runs (80 atoms, 8 defect positions): 97 s to 1.8 min each on 16 vCPUs (AMD EPYC).", "r²SCAN relaxation in a fixed cell, 19 runs (80 atoms, 3×3×3 k-mesh): from 2.3 min (9 steps) to 13 min (spin-polarised, 12 steps) on 16 vCPUs, summing to 84 min.", "r²SCAN single point, 36 runs: from 20 s (20 atoms, 768 k-points) to 9.5 min (80 atoms, 192 k-points) on 16 vCPUs (AMD EPYC), summing to 1.8 h.", "r²SCAN single point (20 atoms, 108 k-points): 11 s on 4 vCPUs (AMD EPYC).", "Together these used 53 vCPU-hours.", "Its runs, timed or not, include those on the perfect crystal."]}}